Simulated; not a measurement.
{"formula": "LiMn3CrO8", "space_group": "R3m", "property": "refractive index and optical absorption", "method": {"name": "r²SCAN+U by independent particles, moved to HSE06's gap, without excitons, local fields, phonons or spin–orbit coupling", "program": "dft", "known_error": "We have no test on magnets, and in our tests on 54 other crystals with direct gaps over 1.2 eV, it missed the refractive index measured below the gap by 3% on average."}, "notes": ["In a magnet one shift for all transitions is crude, and those within an ion's own shell, which colour many such crystals, are missing.", "The onsets share the error of HSE06's gap. In our tests on 44 magnetic insulators of 3d metals, HSE06 missed the measured gap, mostly an edge of absorption, by 0.7 eV on average, and was usually too wide.", "Coordinates of k are in the reciprocal axes of the conventional cell.", "The remaining notes are on the crystal's structure and ground state.", "In our tests on oxides, the gap in r²SCAN with a U missed measured ones by 0.5 eV on average, and was about as often too wide as too narrow.", "r²SCAN+U can choose the wrong magnetic order, or give one to a crystal that really has none."], "caution": "The crystal's structure or ground state is in some doubt; see the notes after the results.", "values": {"refractive_index_at_long_wavelengths": 2.34, "electronic_permittivity": 5.47, "refractive_index_at_589_nm": 2.5, "refractive_index_at_589_nm_by_polarisation": {"across c": 2.52, "along c": 2.48}, "birefringence_at_long_wavelengths": 0.036, "birefringence_at_589_nm": 0.032, "abbe_number": null, "onset_of_direct_absorption_at_1_per_μm_eV": 2.6, "onset_above_band_gap_eV": 0.03, "onset_of_direct_absorption_at_10_per_μm_eV": 3.04, "direct_absorption_at_589_nm_per_μm": 0, "efficiency_of_an_ideal_solar_cell_0.5_μm_thick_by_direct_absorption_percent": 10.2}, "structure": {"cell": {"a": 5.724, "c": 14.335}, "sites": [["Li", "3a", 0, 0, 0], ["Mn", "9b", 0.1652, 0.8348, 0.4559], ["Cr", "3a", 0, 0, 0.6212], ["O", "3a", 0, 0, 0.3872], ["O", "3a", 0, 0, 0.8588], ["O", "9b", 0.1501, 0.8499, 0.7131], ["O", "9b", 0.1848, 0.8152, 0.1964]], "relaxed_in": "r²SCAN+U (U = 1.7 eV on Mn and 1 eV on Cr)", "starting_structure": "a calculated one from the Materials Project"}, "ground_state": {"method": "r²SCAN+U", "program": "dft", "energy_above_hull_meV_per_atom": 25, "magnetic_order": "ferromagnetic"}, "notes_on_the_results": {"notes": ["Every transition is moved up by 1.25 eV, which makes the least direct gap 2.59 eV, as in HSE06. That is also its band gap, to within 0.02 eV.", "The transition across r²SCAN+U's least direct gap, at the zone-boundary point k = (0, 0.5, 1), is weak: its Kane energy 2|p|²/m is 0.30 eV, as a mean over polarisations (0.37 across c and 0.17 along c). The first transition at that point whose mean Kane energy is 1 eV or more lies 1.91 eV higher.", "The polarisations' onsets lie close together: their spread, from where one reaches 1 per μm to where all do, is 0.02 eV.", "Up to 10 eV, the mean ε₂, smoothed by 0.1 eV, has peaks of 2.8 at 3.2 eV, 7.9 at 5.5 eV, 7.2 at 7.0 eV and 5.2 at 8.6 eV.", "The mean index rises by 0.2193 from 656 to 486 nm, for an Abbe number of 6.9, which doesn't count, since the crystal absorbs at or near those wavelengths.", "Sunlight (AM1.5G) offers 5.3 mA/cm² above the band gap of 2.57 eV, of which a film 500 nm thick on a mirror, with no reflection at its front, absorbs 4.9. With only the radiative loss of a perfect absorber with that gap, a film's efficiency would be 10.2%.", "The remaining notes are on the crystal's structure and ground state.", "The gap depends on the magnetic order: on the k-points of the final runs in r²SCAN+U, an order with opposed spins at +2.5 meV per Mn or Cr atom has a gap about 0.5 eV wider than the given order's."]}, "run_times": {"this_property": ["HSE06 single point (13 atoms, 4×4×4 k-mesh, spin-polarised): 33 s on 16 vCPUs (Intel Xeon).", "r²SCAN+U single point with independent-particle optics (13 atoms, 400 k-points, 114 bands, k·p interpolation between the k-points, spin-polarised): 63 s on 4 vCPUs (AMD EPYC).", "r²SCAN+U single point with independent-particle optics (13 atoms, 400 k-points, 1 k-point for the optics, 37 empty bands, spin-polarised): 61 s on 16 vCPUs (Intel Xeon).", "Together these used 29 vCPU-minutes."]}}